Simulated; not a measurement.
{"formula": "YScMg6", "space_group": "P4/mmm", "property": "relaxed structure and formation energy", "method": {"name": "r²SCAN", "program": "dft", "known_error": "On alloys and other crystals with few anions or none in our tests, it missed measured formation enthalpies by 0.05 eV per atom and volumes by 1.5% on average. Its competing phases and elements may have used any of our builds. Put on one zero, their energies agreed within 0.13 meV per atom in nine of ten, but about one magnetic run in fifty ended in another state."}, "notes": ["A learned potential took the relaxation's first steps, and DFT finished it. No distortion of lower symmetry was looked for, except any that an order of spins or orbitals brings, so the crystal may be unstable against one.", "The hull is built from a list of measured and predicted phases of these elements, in the same method. Most of those were relaxed by a learned potential and then loosely by DFT, which in a few left the potential's cell as it was.", "In our tests the cohesive energies of 22 transition metals missed by 0.4 eV per atom on average, and a compound carries its elements' errors in proportion.", "The states at the Fermi level are averaged over about 0.1 eV.", "A label such as Mg1 counts that element's sites, in the structure's order.", "The formation energy is relative to hcp Y (ferromagnetic in r²SCAN, unlike the real metal; the moments lower that metal by about 40 meV per Y atom), hcp Sc (ferromagnetic in r²SCAN, unlike the real metal; the moments lower that metal by about 40 meV per Sc atom) and hcp Mg.", "Our list of phases has no other structure of this formula, so none was compared."], "values": {"formation_energy_eV_per_atom": -0.061, "energy_above_hull_meV_per_atom": 5, "cohesive_energy_eV_per_atom": 2.36, "band_gap_eV": 0.0, "states_at_fermi_level_per_eV_per_atom": 0.49, "unenhanced_sommerfeld_coefficient_mJ_per_K2_per_mol_of_atoms": 1.16, "density_g_per_cm3": 2.47, "volume_Å3_per_atom": 23.47, "magnetic_order": "none", "dimensions_of_bonding": 3, "is_polar": false, "nearest_neighbours_Å": {"Mg–Mg": 3.08, "Sc–Mg": 3.08, "Y–Mg": 3.17}, "neighbours": {"Y": "14 Mg (8 at 3.17, 4 at 3.60 and 2 at 3.63 Å)", "Sc": "14 Mg (8 at 3.08, 4 at 3.60 and 2 at 3.63 Å)", "Mg1": "8 Mg at 3.08 Å, 4 Sc at 3.60 Å and 2 Y at 3.63 Å", "Mg2": "8 Mg at 3.17 Å, 4 Y at 3.60 Å and 2 Sc at 3.63 Å", "Mg3": "2 Sc at 3.08 Å, 9 Mg at 3.08 to 3.60 Å and 2 Y at 3.17 Å"}, "lowest_mixture_of_other_formulas": [{"formula": "Y2Mg7", "space_group": "Cmcm", "share_of_atoms": 0.562, "formation_energy_eV_per_atom": -0.092, "structure_is_by_analogy": true}, {"formula": "ScMg3", "space_group": "P6_3/mmc", "share_of_atoms": 0.375, "formation_energy_eV_per_atom": -0.033, "structure_is_from": "the Materials Project"}, {"formula": "ScMg", "space_group": "Pm-3m", "share_of_atoms": 0.062, "formation_energy_eV_per_atom": -0.039, "structure_is_from": "the Materials Project"}], "energy_above_that_mixture_meV_per_atom": 5}, "structure": {"cell": {"a": 5.086, "c": 7.259}, "sites": [["Y", "1a", 0, 0, 0], ["Sc", "1d", 0.5, 0.5, 0.5], ["Mg", "1b", 0, 0, 0.5], ["Mg", "1c", 0.5, 0.5, 0], ["Mg", "4i", 0, 0.5, 0.2608]], "relaxed_in": "r²SCAN", "before_relaxation": {"source": "a calculated one from the Open Quantum Materials Database", "space_group": "P4/mmm", "cell": {"a": 5.086, "c": 7.224}, "sites": [["Y", "1a", 0, 0, 0], ["Sc", "1d", 0.5, 0.5, 0.5], ["Mg", "1b", 0, 0, 0.5], ["Mg", "1c", 0.5, 0.5, 0], ["Mg", "4i", 0, 0.5, 0.2608]]}}, "notes_on_the_results": {"notes": ["The relaxed crystal is itself among the listed phases, one from OQMD.", "No lower state came from starting with parallel or opposed spins."]}, "run_times": {"relaxation_and_ground_state": ["The learned potential PET-MAD, first guess at the structure, which DFT may not use (8 atoms): 14 s on 4 vCPUs (Intel Xeon).", "r²SCAN single point, 10 runs: from 6 s (8 atoms, 245 k-points, light settings) to 23 s (16 atoms, 100 k-points, spin-polarised, light settings) on 4 vCPUs (AMD EPYC), summing to 1.9 min.", "r²SCAN single point, 2 runs (16 atoms, spin-polarised, light settings): 7 s (5×5×5 k-mesh) and 13 s (96 k-points) on 16 vCPUs (AMD EPYC).", "r²SCAN relaxation (8 atoms, 192 k-points, 4 steps): 11 s on 4 vCPUs (AMD EPYC).", "r²SCAN single point with band energies (8 atoms, 256 k-points, bands at 138 k-points): 8 s on 16 vCPUs (AMD EPYC).", "Together these used 17 vCPU-minutes."]}}